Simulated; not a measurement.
{"formula": "MgHfPt2Bi2", "space_group": "I-42d", "property": "band gap", "method": {"name": "HSE06, without phonons or spin–orbit coupling, but for the values that name the coupling", "program": "dft", "known_error": "In our tests HSE06 closed several narrow gaps, of up to 0.3 eV, and an optical one of 0.75 eV. A zero can also be false where the real crystal has a lower symmetry."}, "caution": "The crystal's structure or ground state is in some doubt; see the notes after the results.", "values": {"band_gap_eV": 0.0, "band_gap_with_spin_orbit_eV": 0.0}, "structure": {"cell": {"a": 6.478, "c": 12.983}, "sites": [["Mg", "4a", 0, 0, 0], ["Hf", "4b", 0, 0, 0.5], ["Pt", "8d", 0.2696, 0.25, 0.125], ["Bi", "8c", 0, 0, 0.2426]], "relaxed_in": "r²SCAN", "starting_structure": "a calculated one from the Open Quantum Materials Database"}, "ground_state": {"method": "r²SCAN", "program": "dft", "energy_above_hull_meV_per_atom": 0, "band_gap_eV": 0.0, "band_gap_with_spin_orbit_eV": 0.0, "magnetic_order": "none"}, "notes_on_the_results": {"notes": ["The bands touch, cross or nearly do, so any gap is under 0.05 eV.", "The band edges aren't followed once the gap has closed, so how far the bands overlap or have crossed is unknown.", "When HSE06 is made self-consistent with spin–orbit coupling, any gap is still under 0.05 eV.", "The remaining notes are on the crystal's structure and ground state.", "The ground state's bands, in r²SCAN, touch or overlap only slightly, and that functional can close a real gap."]}, "run_times": {"this_property": ["HSE06 single point with band energies (12 atoms, 75 k-points, bands at 7 k-points): 89 s on 16 vCPUs (Intel Xeon).", "HSE06+SOC single point with band energies (12 atoms, 75 k-points, bands at 2 k-points): 5.6 min on 32 vCPUs (Intel Xeon).", "Together these used 3.4 vCPU-hours."]}}